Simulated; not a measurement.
{"series": "Knocking atoms off Si(111), with one H on each top Si atom, then modified (added HF: 1 in the cell, or 0.9 per nm²), along the normal", "what_changes": "the kicked atoms", "about": "These values are gathered from the members' own records, and the series may have further members that aren't given here. A pair of members is compared in the methods that have both. The methods disagree on it if two put it in opposite orders, each by more than any stated margin, and it's otherwise too close to tell if one is within that margin. Signs are counted likewise. A percentage is null where the mean size is within the margin. Agreement between methods doesn't show that they're right.", "quantities": [{"quantity": "the least kick that takes it off, in eV", "methods_and_checks": ["Molecular dynamics in r²SCAN in VASP, on few k-points, with each threshold found to within 3%. Where surfaces are compared, each has one site, chosen for its few bonds to the host, and beside a foreign atom if any is. It needn't be the easiest site. A group's atoms all get the same velocity, and the threshold for a recoil of just one of them could be quite different. A sample was searched again in other functionals. Three thresholds in r²SCAN were checked against electron-beam damage. A threshold's largest part is the energy to free an atom, which was checked by 24 elements' cohesive energies, without zero-point or spin–orbit terms. In r²SCAN those are a mean of 0.36 eV (6%) off, and the differences between elements 0.51 eV (25%), of which 94% have the right sign. The three thresholds meet the marks that were set beforehand, but those differences miss theirs, of 20%, so a comparison between elemental solids is rough."], "members": [{"member": "F from atom 69, with 1 bond to Si", "r²SCAN": 6.54}, {"member": "H from atom 66, with 1 bond to Si", "r²SCAN": 3.55}, {"member": "SiF from atom 48, with 3 bonds to Si", "r²SCAN": 8.79}]}, {"quantity": "the frozen removal energy, in eV", "methods_and_checks": ["In VASP, on few k-points. The energy to take the kicked atoms far away with every atom frozen, theirs and the slab's, as single points on the r²SCAN structure. The slab and the free atoms are each neutral, and each the lowest that a few starting spins led to. The other methods start from r²SCAN's electronic states, and only rVV10 has long-range dispersion. Nothing relaxes, so it's more than a desorption energy. It can't be measured."], "members": [{"member": "F from atom 69, with 1 bond to Si", "r²SCAN": 5.83, "r²SCAN+rVV10": 5.87, "PBEsol": 6.2, "RPBE": 5.58, "HSE06": 5.71}, {"member": "H from atom 66, with 1 bond to Si", "r²SCAN": 3.46, "r²SCAN+rVV10": 3.48, "PBEsol": 3.48, "RPBE": 3.31, "HSE06": 3.45}, {"member": "SiF from atom 48, with 3 bonds to Si", "r²SCAN": 6.59, "r²SCAN+rVV10": 6.74, "PBEsol": 6.4, "RPBE": 5.67, "HSE06": 6.72}], "agreement": {"margin": 0.1, "all methods": {"on_each_member's_sign": {"agree": 3, "disagree": 0}, "on_each_pair's_order": {"agree": 2, "disagree": 0, "too_close_to_tell": 1}}, "r²SCAN+rVV10 against r²SCAN": {"on_each_member's_sign": {"agree": 3, "disagree": 0}, "on_each_pair's_order": {"agree": 3, "disagree": 0}, "mean_difference": 0.07, "mean_absolute_difference_as_percent_of_the_mean_size": 1.3, "mean_absolute_difference_in_changes_between_members_as_percent_of_their_mean_size": 4.2}, "PBEsol against r²SCAN": {"on_each_member's_sign": {"agree": 3, "disagree": 0}, "on_each_pair's_order": {"agree": 3, "disagree": 0}, "mean_difference": 0.0667, "mean_absolute_difference_as_percent_of_the_mean_size": 3.7, "mean_absolute_difference_in_changes_between_members_as_percent_of_their_mean_size": 17.9}, "RPBE against r²SCAN": {"on_each_member's_sign": {"agree": 3, "disagree": 0}, "on_each_pair's_order": {"agree": 2, "disagree": 0, "too_close_to_tell": 1}, "mean_difference": -0.44, "mean_absolute_difference_as_percent_of_the_mean_size": 8.3, "mean_absolute_difference_in_changes_between_members_as_percent_of_their_mean_size": 24.6}, "HSE06 against r²SCAN": {"on_each_member's_sign": {"agree": 3, "disagree": 0}, "on_each_pair's_order": {"agree": 3, "disagree": 0}, "mean_difference": 0.0, "mean_absolute_difference_as_percent_of_the_mean_size": 1.6, "mean_absolute_difference_in_changes_between_members_as_percent_of_their_mean_size": 8.0}}}]}